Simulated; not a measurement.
{"material": "Sr(111) on LaInO₃(010) (orthorhombic perovskite structure)", "family": "metal films on ceramics with which they would react", "design": {"metal": "Sr(111)", "substrate": "LaInO3(010)"}, "interface": "Sr(111) on LaInO₃(010) (orthorhombic perovskite structure)", "metal_structure": "fcc", "model": "A clean film on a clean face, at 0 K. It is strained to a common cell with at least six of its atoms to a layer, and never to a smaller one or a multiple of that, even where the two lattices match, so it usually meets the face at many different sites. The work of adhesion is the work to part them, or twice the metal's surface energy if that is less. The contact angle follows from it by the Young–Dupré equation.", "method": "r²SCAN+rVV10 with PAW at 450 eV, in the DFT code. The learned potential PET-MAD searched for the face's reconstruction and the film's placing, and DFT relaxed the lowest that it found, with the ceramic's lower half held and the film's outer layers rigid. There is no dipole correction. The ceramic's surface energy is that of the lowest reconstruction that PET-MAD found in short searches of the face's smallest cell and of larger ones, by r²SCAN+rVV10, with its own PAW datasets and a smooth cutoff centred on 540 eV. It was relaxed on the slab's top, and the underside's share was taken off, so that the value is for a slab with it on both faces. A longer search might lower it. Each material's crystal, the ceramic's surface energy, the metal's and an insulator's band edges were calculated once beforehand, and aren't among this design's timed runs. The crystals and edges are from the DFT code, and a surface energy whose method isn't given above is from the DFT code.", "check_against_measurements": {"summary": "This method failed its check. On 45 pairs that would react, changes in the work of adhesion were 1.3 J/m² from those of liquid drops, mostly read at second hand, where 0.45 was allowed and predicting none gives 0.94. Under half of the large changes had the right sign. The drops' works were divided by 0.78, for temperature. A real drop lies on the products of its reaction, while this film lies on the unreacted crystal. The angle was not scored, and the height and any barrier are unchecked.", "properties": {}}, "warnings": ["This face is polar, so half of its outermost plane was moved to the slab's other side. A real one may be compensated otherwise.", "A barrier below about 1 eV may be no barrier at all, since r²SCAN's Fermi level stops near its own conduction edge, which lies up to 0.8 eV below HSE06's."], "caution": "Some of these results are doubtful; see the notes after them.", "work_of_adhesion_J_per_m2": null, "work_to_part_J_per_m2": null, "work_to_part_before_sides_relax_J_per_m2": null, "work_to_part_by_PET_MAD_J_per_m2": null, "given_back_as_sides_relax_J_per_m2": null, "contact_angle_degrees": null, "metal_surface_energy_J_per_m2": 0.43, "ceramic_surface_energy_mean_of_both_faces_J_per_m2": 1.62, "first_layer_above_highest_ceramic_atom_angstrom": -1.43, "first_layer_to_nearest_ceramic_atom": {"Sr–In": {"least_angstrom": 3.27, "mean_angstrom": 3.4, "film_atoms": 9, "film_atoms_near_the_least": 8, "near_means_within_angstrom": 0.35}, "Sr–O": {"least_angstrom": 2.32, "mean_angstrom": 2.4, "film_atoms": 9, "film_atoms_near_the_least": 9, "near_means_within_angstrom": 0.35}, "Sr–La": {"least_angstrom": 3.44, "mean_angstrom": 3.65, "film_atoms": 9, "film_atoms_near_the_least": 7, "near_means_within_angstrom": 0.35}}, "in_the_top_angstrom_of_a_cell_of_the_bare_face": "1 In and 2 O, for the reconstruction under the film", "area_angstrom2": 135.7, "film_principal_strains": [0.0262, -0.0776], "angle_as_laid_between_film_shortest_in_plane_bond_and_face_shortest_repeat_degrees": 27.4, "k_mesh": [3, 2, 1], "electron_barrier_with_HSE06_edges_eV": 0.74, "ceramic_HSE06_gap_on_its_mesh_eV": 4.39, "barrier_range_over_the_middle_atoms_eV": 0.88, "barrier_definition": "The bulk's HSE06 conduction edge, lined up on the electrostatic potential at the slab's middle atoms, less the slab's r²SCAN+rVV10 Fermi level. The range is the span of those atoms' line-ups. That span is between single sites of a thin, relaxed slab, and isn't the mean's error. In 173 test designs the innermost atoms alone moved the mean by at most about 0.25 eV.", "bulk_HSE06_and_r2SCAN_edges_seconds_on_16_CPUs": 162, "crystals": ["LaInO₃ is indexed in Pnma, with a = 5.934 Å, b = 8.219 Å, c = 5.718 Å, as DFT relaxed it. It started from the Crystallography Open Database's entry 2013696, which PET-MAD relaxed first."], "structure_relaxed_by_PET_MAD": {"cell_angstrom": [[0.0, 11.869, 0.0], [-11.435, -5.934, 0.0], [0.0, 0.0, 31.75]], "elements": ["In", "In", "In", "In", "O", "O", "O", "O", "O", "O", "O", "O", "La", "La", "La", "La", "La", "La", "La", "La", "O", "O", "O", "O", "O", "O", "O", "O", "O", "O", "O", "O", "O", "O", "O", "O", "In", "In", "In", "In", "In", "In", "In", "In", "O", "O", "O", "O", "O", "O", "O", "O", "La", "La", "La", "La", "La", "La", "La", "La", "O", "O", "O", "O", "O", "O", "O", "O", "O", "O", "O", "O", "O", "O", "O", "O", "In", "In", "In", "In", "Sr", "Sr", "Sr", "Sr", "Sr", "Sr", "Sr", "Sr", "Sr", "Sr", "Sr", "Sr", "Sr", "Sr", "Sr", "Sr", "Sr", "Sr", "Sr", "Sr", "Sr", "Sr", "Sr", "Sr", "Sr", "Sr", "Sr", "Sr", "Sr", "Sr", "Sr", "Sr", "Sr", "Sr", "Sr", "Sr"], "positions_angstrom": [[-2.183, 3.73, 5.789], [-2.183, 9.665, 5.789], [-7.9, -2.204, 5.789], [-7.9, 3.73, 5.789], [-2.597, 2.696, 7.614], [-2.597, 8.63, 7.614], [-8.315, -3.239, 7.614], [-8.315, 2.696, 7.614], [-3.679, 4.928, 6.156], [-3.679, -1.007, 6.156], [-9.397, -1.007, 6.156], [-9.397, 4.928, 6.156], [-2.805, 0.349, 7.884], [-2.805, 6.284, 7.884], [-8.523, 6.284, 7.884], [-8.523, 0.349, 7.884], [-5.233, 3.444, 7.538], [-5.233, -2.49, 7.538], [-10.951, -2.49, 7.538], [-10.951, 3.444, 7.538], [-0.464, 2.926, 5.5], [-0.464, 8.86, 5.5], [-6.182, -3.008, 5.5], [-6.182, 2.926, 5.5], [-0.682, 5.474, 7.747], [-0.682, 11.408, 7.747], [-6.4, -0.46, 7.747], [-6.4, 5.474, 7.747], [-3.978, 4.758, 9.297], [-3.978, -1.177, 9.297], [-9.696, -1.177, 9.297], [-9.696, 4.758, 9.297], [-4.599, 1.79, 9.297], [-4.599, 7.725, 9.297], [-10.316, -4.144, 9.297], [-10.316, 1.79, 9.297], [-2.869, 3.0, 9.83], [-2.789, 8.937, 9.758], [-8.596, -2.943, 9.844], [-8.594, 2.981, 9.805], [-5.694, -0.008, 9.777], [-5.69, 5.858, 9.811], [0.007, -0.008, 9.725], [-0.008, 5.922, 9.734], [-1.708, 1.209, 10.28], [-1.744, 7.122, 10.269], [-7.465, 7.112, 10.28], [-7.477, 1.184, 10.229], [-1.146, 4.165, 10.476], [-1.108, 10.108, 10.407], [-6.991, -1.653, 10.444], [-6.952, 4.234, 10.499], [-2.442, 5.602, 12.044], [-2.516, -0.366, 11.928], [-8.685, -0.207, 11.838], [-8.59, 5.54, 11.84], [-0.093, 2.611, 11.86], [-0.096, 8.468, 11.841], [-5.642, 8.567, 11.452], [-5.843, 2.521, 11.742], [-3.518, 3.255, 11.856], [-3.402, 9.217, 11.811], [-9.224, -2.707, 12.061], [-9.328, 3.246, 11.847], [-4.776, 0.264, 11.797], [-4.89, 6.231, 11.868], [-10.91, 6.196, 11.86], [-10.945, 0.281, 11.806], [-1.54, 4.206, 13.983], [-1.428, 10.29, 14.009], [-5.902, -2.34, 13.569], [-5.852, 3.56, 13.886], [-1.461, 1.265, 13.865], [-1.615, 7.326, 13.815], [-7.449, 6.455, 13.767], [-7.154, 0.813, 13.253], [-5.379, -0.286, 13.899], [-5.359, 5.709, 13.973], [0.313, 11.767, 14.112], [1.818, 5.88, 16.295], [-13.896, 5.816, 15.822], [-8.005, 8.846, 14.25], [-14.906, 14.69, 14.141], [-11.558, 8.862, 15.588], [-8.206, 17.499, 15.876], [-14.828, 8.705, 14.111], [-11.512, 14.652, 15.393], [-7.197, 13.94, 15.221], [-13.435, 11.75, 15.618], [-16.689, 6.551, 19.177], [-8.999, 10.414, 19.21], [-16.641, 2.652, 18.262], [-12.897, 8.555, 19.323], [-9.113, 6.575, 19.491], [-16.643, 10.596, 19.162], [-12.848, 4.537, 19.402], [-9.068, 14.354, 18.842], [-12.691, 12.5, 19.328], [-6.768, 14.582, 22.748], [-10.579, 12.604, 22.748], [-6.768, 10.626, 22.748], [-14.391, 10.626, 22.748], [-10.579, 8.648, 22.748], [-6.768, 6.67, 22.748], [-14.391, 6.67, 22.748], [-10.579, 4.692, 22.748], [-14.391, 2.714, 22.748], [-15.662, 4.692, 26.25], [-8.038, 8.648, 26.25], [-15.662, 12.604, 26.25], [-11.85, 6.67, 26.25], [-8.038, 16.56, 26.25], [-15.662, 8.648, 26.25], [-11.85, 14.582, 26.25], [-8.038, 12.604, 26.25], [-11.85, 10.626, 26.25]]}, "structure_relaxed_by_DFT": {"cell_angstrom": [[0.0, 11.869, 0.0], [-11.435, -5.934, 0.0], [0.0, 0.0, 31.75]], "elements": ["In", "In", "In", "In", "O", "O", "O", "O", "O", "O", "O", "O", "La", "La", "La", "La", "La", "La", "La", "La", "O", "O", "O", "O", "O", "O", "O", "O", "O", "O", "O", "O", "O", "O", "O", "O", "In", "In", "In", "In", "In", "In", "In", "In", "O", "O", "O", "O", "O", "O", "O", "O", "La", "La", "La", "La", "La", "La", "La", "La", "O", "O", "O", "O", "O", "O", "O", "O", "O", "O", "O", "O", "O", "O", "O", "O", "In", "In", "In", "In", "Sr", "Sr", "Sr", "Sr", "Sr", "Sr", "Sr", "Sr", "Sr", "Sr", "Sr", "Sr", "Sr", "Sr", "Sr", "Sr", "Sr", "Sr", "Sr", "Sr", "Sr", "Sr", "Sr", "Sr", "Sr", "Sr", "Sr", "Sr", "Sr", "Sr", "Sr", "Sr", "Sr", "Sr", "Sr", "Sr"], "positions_angstrom": [[-2.183, 3.73, 5.789], [-2.183, 9.665, 5.789], [-7.9, -2.204, 5.789], [-7.9, 3.73, 5.789], [-2.597, 2.696, 7.614], [-2.597, 8.63, 7.614], [-8.315, -3.239, 7.614], [-8.315, 2.696, 7.614], [-3.679, 4.928, 6.156], [-3.679, -1.007, 6.156], [-9.397, -1.007, 6.156], [-9.397, 4.928, 6.156], [-2.805, 0.349, 7.884], [-2.805, 6.284, 7.884], [-8.523, 6.284, 7.884], [-8.523, 0.349, 7.884], [-5.233, 3.444, 7.538], [-5.233, -2.49, 7.538], [-10.951, -2.49, 7.538], [-10.951, 3.444, 7.538], [-0.464, 2.926, 5.5], [-0.464, 8.86, 5.5], [-6.182, -3.008, 5.5], [-6.182, 2.926, 5.5], [-0.682, 5.474, 7.747], [-0.682, 11.408, 7.747], [-6.4, -0.46, 7.747], [-6.4, 5.474, 7.747], [-3.978, 4.758, 9.297], [-3.978, -1.177, 9.297], [-9.696, -1.177, 9.297], [-9.696, 4.758, 9.297], [-4.599, 1.79, 9.297], [-4.599, 7.725, 9.297], [-10.316, -4.144, 9.297], [-10.316, 1.79, 9.297], [-2.877, 2.984, 9.851], [-2.757, 8.967, 9.778], [-8.633, -2.971, 9.906], [-8.614, 2.98, 9.821], [-5.698, -0.023, 9.772], [-5.708, 5.868, 9.822], [0.014, 0.013, 9.776], [-0.011, 5.937, 9.729], [-1.74, 1.201, 10.284], [-1.773, 7.117, 10.215], [-7.494, 7.092, 10.306], [-7.473, 1.174, 10.19], [-1.17, 4.172, 10.44], [-1.085, 10.118, 10.448], [-6.985, -1.687, 10.394], [-6.935, 4.203, 10.46], [-2.547, 5.62, 11.958], [-2.518, -0.326, 11.982], [-8.698, -0.209, 11.785], [-8.575, 5.49, 11.905], [-0.168, 2.721, 11.987], [-0.131, 8.46, 11.952], [-5.611, 8.611, 11.447], [-5.843, 2.518, 11.727], [-3.574, 3.277, 11.864], [-3.389, 9.242, 11.822], [-9.261, -2.629, 12.049], [-9.283, 3.191, 11.859], [-4.805, 0.225, 11.746], [-4.954, 6.262, 11.854], [-10.894, 6.262, 11.874], [-10.93, 0.295, 11.769], [-1.421, 4.155, 13.771], [-1.502, 10.305, 14.049], [-5.875, -2.37, 13.577], [-5.993, 3.573, 13.806], [-1.572, 1.267, 13.861], [-1.638, 7.331, 13.59], [-7.446, 6.444, 13.801], [-7.154, 0.708, 13.25], [-5.363, -0.298, 13.827], [-5.402, 5.681, 13.976], [0.336, 11.791, 14.065], [1.423, 5.977, 16.521], [-13.889, 5.841, 15.791], [-8.015, 8.83, 14.23], [-14.922, 14.684, 14.158], [-11.628, 8.816, 15.552], [-8.352, 17.573, 15.875], [-14.909, 8.801, 14.191], [-11.559, 14.843, 15.534], [-7.409, 13.942, 15.114], [-13.207, 11.778, 15.369], [-16.673, 6.248, 18.974], [-8.877, 10.034, 18.925], [-16.455, 2.228, 18.614], [-12.941, 8.224, 19.241], [-9.172, 6.237, 19.428], [-16.608, 10.181, 18.843], [-12.82, 4.235, 19.3], [-8.99, 14.123, 19.004], [-12.544, 12.133, 19.122], [-6.762, 14.395, 22.634], [-10.574, 12.417, 22.634], [-6.762, 10.439, 22.634], [-14.386, 10.439, 22.634], [-10.574, 8.461, 22.634], [-6.762, 6.483, 22.634], [-14.386, 6.483, 22.634], [-10.574, 4.505, 22.634], [-14.386, 2.527, 22.634], [-15.656, 4.505, 26.136], [-8.033, 8.461, 26.136], [-15.656, 12.417, 26.136], [-11.844, 6.483, 26.136], [-8.033, 16.374, 26.136], [-15.656, 8.461, 26.136], [-11.844, 14.395, 26.136], [-8.033, 12.417, 26.136], [-11.844, 10.439, 26.136]]}, "notes_on_the_results": {"warnings": ["This interface has reacted: the film has pulled 1 O and 1 In out of place, breaking each one's shortest bond to the ceramic.", "The first layer's atoms have moved sideways against one another by 1.1 Å in rms, so that layer has turned or rearranged under the rest of the film, and the results are for that structure.", "To fit the cell, the film is strained by over 7% in one direction, far more than a thick film would hold.", "The ceramic's top, from which the height is taken, is at its highest In, and 2.55 Å above the bare face's. Of the atoms in its outer 1 Å, 3 of 4 In have risen by 0.18 to 2.73 Å, 3 of 8 O have risen by 0.21 to 0.48 Å and 4 of 8 O have sunk by 0.13 to 0.39 Å. The rest have kept their heights within 0.1 Å.", "The film wasn't laid on the reconstruction whose surface energy is given, but on a costlier one. On the lower one its height, its structure and any barrier could differ a good deal.", "In every placing that PET-MAD tried, some atom left its layer, so this interface is not abrupt.", "By PET-MAD's energies of known phases, these two would react, by 0.73 eV an atom. This is their contact before any new phase has grown."], "why_null": "Values of work_of_adhesion_J_per_m2, work_to_part_J_per_m2, work_to_part_before_sides_relax_J_per_m2, work_to_part_by_PET_MAD_J_per_m2, given_back_as_sides_relax_J_per_m2 and contact_angle_degrees that aren't known to be sound are left out."}, "run_times": ["search of a film's placings with PET-MAD (116 atoms): 218 s on 16 vCPUs (Intel Xeon).", "r²SCAN+rVV10 relaxation of a slab, 6 runs (36 to 116 atoms): 52 to 1,213 s each on 16 vCPUs (AMD EPYC, Intel Xeon).", "r²SCAN+rVV10 levels of a slab (116 atoms): 123 s on 16 vCPUs (Intel Xeon)."]}